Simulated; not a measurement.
{"formula": "C12H11Br2NO2", "space_group": "P-1", "property": "band gap", "method": {"name": "HSE06, without phonons or spin–orbit coupling, but for the values that name the coupling", "program": "dft", "known_error": ""}, "notes": ["Coordinates of k are in the reciprocal axes of the conventional cell."], "values": {"band_gap_eV": 2.86, "gap_type": "direct", "valence_top_at": "zone-boundary point k = (0.5, 0, 0)", "conduction_bottom_at": "zone-boundary point k = (0.5, 0, 0)", "least_direct_gap_eV": 2.86, "band_gap_with_spin_orbit_eV": 2.86}, "structure": {"cell": {"a": 7.241, "b": 7.599, "c": 11.144, "alpha": 92.63, "beta": 99.4, "gamma": 103.56}, "sites": [["C", "2i", 0.0999, 0.2881, 0.1792], ["C", "2i", 0.1706, 0.48, 0.2157], ["C", "2i", 0.1903, 0.3512, 0.9842], ["C", "2i", 0.1998, 0.2751, 0.871], ["C", "2i", 0.22, 0.1284, 0.6319], ["C", "2i", 0.2403, 0.6053, 0.1396], ["C", "2i", 0.2512, 0.5384, 0.0191], ["C", "2i", 0.2771, 0.3872, 0.7853], ["C", "2i", 0.2887, 0.0897, 0.5146], ["C", "2i", 0.3055, 0.8047, 0.1747], ["C", "2i", 0.3231, 0.6506, 0.9316], ["C", "2i", 0.3355, 0.5771, 0.8195], ["H", "2i", 0.0621, 0.0937, 0.6191], ["H", "2i", 0.1437, 0.1299, 0.8491], ["H", "2i", 0.2435, 0.9443, 0.4867], ["H", "2i", 0.2186, 0.8774, 0.1154], ["H", "2i", 0.2291, 0.1609, 0.4407], ["H", "2i", 0.2944, 0.8385, 0.2686], ["H", "2i", 0.2674, 0.0437, 0.7013], ["H", "2i", 0.3362, 0.4068, 0.6146], ["H", "2i", 0.3694, 0.7964, 0.9526], ["H", "2i", 0.4463, 0.1315, 0.5285], ["H", "2i", 0.4554, 0.8551, 0.1635], ["O", "2i", 0.029, 0.1704, 0.2395], ["O", "2i", 0.1146, 0.2331, 0.062], ["N", "2i", 0.2977, 0.318, 0.6762], ["Br", "2i", 0.1577, 0.5441, 0.38], ["Br", "2i", 0.4348, 0.7325, 0.7045]], "relaxed_in": "r²SCAN+rVV10", "starting_structure": "a measured one from the Crystallography Open Database"}, "ground_state": {"method": "r²SCAN+rVV10", "program": "dft", "energy_above_hull_meV_per_atom": 248, "band_gap_eV": 2.22, "magnetic_order": "none"}, "notes_on_the_results": {"notes": ["Spin–orbit coupling doesn't change the gap in r²SCAN on this structure, and so is taken not to change HSE06's.", "The remaining notes are on the crystal's structure and ground state.", "Its volume ends 7% smaller than in the measured structure from which it began. The calculation leaves out thermal and zero-point expansion."]}, "run_times": {"this_property": ["HSE06 single point with band energies (56 atoms, 18 k-points, bands at 6 k-points): 57 s on 32 vCPUs (Intel Xeon).", "r²SCAN single point, 2 runs (56 atoms): 11 s (75 k-points) and 13 s (18 k-points) on 16 vCPUs.", "r²SCAN single point with band energies, 2 runs (56 atoms, 18 k-points): 7 s (bands at 15 k-points) and 17 s (bands at 108 k-points) on 16 vCPUs (AMD EPYC).", "r²SCAN+SOC single point with band energies (56 atoms, 18 k-points, with a search for the band edges over many further k-points): 23 s on 16 vCPUs (Intel Xeon).", "Together these used 49 vCPU-minutes.", "Of these, the runs added for a study of the band edges with spin–orbit coupling (methods run: r²SCAN, r²SCAN+SOC) used 19 vCPU-minutes.", "A calculation may also rest on runs that weren't added for it."]}}